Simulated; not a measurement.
{"formula": "Ba3Sr2In2", "space_group": "R-3m", "property": "electric field gradients and quadrupole couplings", "method": {"name": "r²SCAN", "program": "dft", "known_error": "These runs use the DFT code's usual PAW data, as the ground state did."}, "notes": ["The gradients are for atoms at rest. Vzz is the tensor's principal value of largest size. A coupling is the size of eQVzz/h, for the isotope's tabulated quadrupole moment Q (Stone, IAEA, INDC(NDS)-0833, 2021). A site's number counts its element's sites in the structure's order.", "Spin–orbit coupling is left out, which can move the gradients at and beside In. In our tests it moved some heavy elements' by next to nothing, and Bi's in Bi₂Se₃ by over half.", "The gradients are those of the magnetic state, whose order, uneven filling of the orbitals or slight distortion can give a site a gradient or an asymmetry that the structure's symmetry forbids. Where it makes a site's atoms differ, the largest is given. An NQR line leaves out the hyperfine field of that order, which would split it.", "The remaining notes are on the crystal's structure and ground state.", "r²SCAN can give a metal moments that are too large, or that the real one lacks, and can choose the wrong order."], "caution": "Some of these results are doubtful; see the notes after them.", "structure": {"cell": {"a": 5.956, "c": 29.505}, "sites": [["Ba", "3a", 0, 0, 0], ["Ba", "6c", 0, 0, 0.1365], ["Sr", "6c", 0, 0, 0.3913], ["In", "6c", 0, 0, 0.2615]], "relaxed_in": "r²SCAN", "starting_structure": "a calculated one from the Alexandria database"}, "values": {"sites": {"Ba1": {"Vzz_1e21_V_per_m2": 2.93, "asymmetry": 0.0, "isotope": "137Ba", "quadrupole_coupling_size_MHz": 16.7, "highest_NQR_line_MHz": 8.36}, "Ba2": {"Vzz_1e21_V_per_m2": -4.08, "asymmetry": 0.0, "isotope": "137Ba", "quadrupole_coupling_size_MHz": 23.3, "highest_NQR_line_MHz": 11.6}, "Sr": {"Vzz_1e21_V_per_m2": 0.87, "asymmetry": 0.0, "isotope": "87Sr", "quadrupole_coupling_size_MHz": 6.43, "highest_NQR_line_MHz": 1.07}, "In": {"Vzz_1e21_V_per_m2": -0.47, "asymmetry": 0.0, "Vzz_axis": "along c (along its bonds to Ba and Sr)", "isotope": "115In", "quadrupole_coupling_size_MHz": 8.78, "highest_NQR_line_MHz": 1.46}}}, "ground_state": {"method": "r²SCAN", "program": "dft", "energy_above_hull_meV_per_atom": 28, "magnetic_order": "ferromagnetic"}, "notes_on_the_results": {"notes": ["By Löwdin's projections in the DFT code, In's p orbital along the axis of Vzz holds 0.87 electrons, and the two across it 0.87 each on average. These counts move charge from anions to cations, so they compare only between sites with like neighbours, and to about 0.03 electron. In our tests an imbalance of under 0.2 electron followed the gradient poorly.", "At Ba1, Ba2 and Sr, a coarser mesh of k-points may change the gradient by up to a quarter, or by 0.04 × 10²¹ V/m² where it is small."]}, "run_times": {"this_property": ["r²SCAN single point with electric field gradients (7 atoms, 1,372 k-points, spin-polarised): 36 s on 16 vCPUs (Intel Xeon).", "r²SCAN single point with electric field gradients on a coarser k-mesh as a check (7 atoms, 784 k-points, spin-polarised): 96 s on 4 vCPUs (Intel Xeon).", "r²SCAN single point, 2 runs (7 atoms, 338 k-points, spin-polarised): 25 to 40 s each on 16 vCPUs (AMD EPYC).", "Together these used 33 vCPU-minutes."]}}